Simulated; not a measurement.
{"material": "amorphous SiO₂/largely crystalline HfO₂ with an oxide layer of 50% Mo and 50% Pr", "family": "dipole layers between amorphous silica and largely crystalline hafnia", "design": {"dopant": "Pr", "codopant": "Mo", "share": 50}, "added_cations_1e14_per_cm2": {"Mo": 3.63, "Pr": 3.63}, "method": "Learned potentials made this structure. NEP89 quenched the two films, and PET-MAD relaxed them, and then, with every mass set to 25 u, melted the middle of the stack at 5000 K, held it at 3200 K for 4.5 ps, cooled it to 1400 K in 9 ps and then to 100 K, and relaxed it. r²SCAN in our DFT code at 500 eV (PAW, Γ point, dipole correction) then relaxed it for up to 12 steps, towards 0.12 eV/Å. Atoms tagged 0 stayed where the potentials put them, and those tagged 2 moved as one body. The undoped stacks' and crystalline oxides' values were calculated beforehand in our DFT code, with the same PAW files. A threshold shift is the vacuum step of a blank, which is the same stack with a layer of HfO₂, less this stack's. The learned potential is poor for open 4f shells, so it melted La in place of Pr, and only the DFT relaxation tells the two apart. There Pr is trivalent, with its 4f electrons held in the core, so their levels are left out of the gap.", "check_against_measurements": "This method missed its check: for six elements, differences between mean shifts were 0.32 V off, where 0.25 was allowed and predicting no change gives 0.44. That supports a large change's direction, and not its size. The other quantities are unchecked. No measured shift was compared for Mo. No measured shift was compared for Pr.", "limits": "There is no silicon channel, gate metal or fixed charge, and the layer was put at the interface by hand. The potentials have no explicit long-range electrostatics. PET-MAD's energies favour large dipoles more than r²SCAN's do, so it probably exaggerates differences between layers. The slab's free faces can set its gap. The melt's height is fixed by an assumed volume for each oxide, which the added thickness mostly repeats.", "note": "This is one small glass. Its step scatters from glass to glass by 0.6 to 1.2 V, depending on the layer, so only the mean of many is a prediction. A state's shares are as our DFT code divides it among the atoms, and another division would give other shares.", "caution": "Some of these results are doubtful; see the notes after them.", "zero_of_the_shifts": "The blank only adds HfO₂ to HfO₂, which should shift nothing, yet its vacuum step lies 0.26 ± 0.05 V from that of the stack with no layer, for an unknown cause. So the zero of these shifts is unsure by about that much, and those from the blank were mostly more negative than the measured ones.", "threshold_shift_of_all_cells_V": {"mean": -0.447, "standard_error": 0.077, "cells": 127, "mean_from_the_stack_with_no_layer": -0.185}, "r2SCAN": {"vacuum_step_hafnia_less_silica_eV": -1.208, "slab_gap_eV": 2.704, "highest_filled_state_shares": {"O": 0.95, "Si": 0.03, "Hf": 0.0, "Pr": 0.02, "Mo": 0.0}, "lowest_empty_state_shares": {"O": 0.37, "Si": 0.01, "Hf": 0.02, "Pr": 0.02, "Mo": 0.58}, "threshold_shift_V": -0.058, "largest_force_left_eV_per_angstrom": 0.173, "dopants": {"Mo": {"effective_coordination_number": 3.87, "oxygen_bond_angstrom": 1.785, "share_of_its_oxygens_on_Si": 0.12, "share_of_its_oxygens_on_Hf": 0.38}, "Pr": {"effective_coordination_number": 5.59, "oxygen_bond_angstrom": 2.429, "share_of_its_oxygens_on_Si": 0.39, "share_of_its_oxygens_on_Hf": 0.35}}, "Si_O_Si_bridges": 44, "oxygens_on_one_Si": 8, "O_O_bonds": 0}, "structure_from_the_learned_potentials": {"cell_angstrom": [10.5, 10.5, 30.0], "elements": "O O Si O O O O O O Si Si O Si Si Si O O O Si O O O Si O O O Si Si O O Si O O O Si O Si O O Si O O O O O Si O Si O Si Si O O Si Si Si O O O O O Si O O O O Si Si O O O O Hf O O Hf Hf O O Hf O O O Hf O O O O O O O O O Hf O O O Hf Hf O O Hf O Hf O O Hf O Hf O Hf O O O Hf O Hf Hf O O O O O Hf Hf O Hf Hf Hf Hf O O O O O O Hf O O O O Hf O O O O O O O O Pr O O Mo O Mo O O O Pr O O Mo O Pr Mo O O Pr O", "tags": "01111011100000101111101111100001011011100010001001100011011011101101010121122121111122211211222211222111122221212111122222112112111111221122222211111111111111111111111111", "positions_angstrom": [[4.499, 5.243, 8.009], [1.528, 4.921, 12.461], [5.464, 5.88, 12.091], [6.132, 8.924, 14.792], [5.754, 2.005, 12.127], [5.368, 9.921, 7.839], [6.021, 4.504, 12.711], [7.778, 3.022, 10.828], [7.852, 7.407, 10.646], [0.792, 3.009, 8.66], [7.914, 2.068, 6.386], [8.447, 5.785, 8.519], [2.76, 0.124, 5.645], [0.438, 2.083, 5.875], [8.976, 6.531, 9.847], [2.792, 8.955, 5.232], [3.071, 2.444, 15.893], [1.176, 8.291, 11.658], [9.368, 6.648, 14.172], [10.205, 7.576, 9.594], [0.834, 10.109, 9.696], [0.823, 3.657, 5.49], [5.356, 3.104, 13.248], [6.227, 1.006, 9.832], [9.327, 9.485, 11.2], [9.331, 5.275, 10.818], [0.267, 4.059, 13.177], [3.788, 9.513, 8.033], [1.086, 4.467, 7.941], [6.609, 2.054, 5.38], [2.963, 7.455, 6.063], [3.233, 4.55, 10.387], [4.731, 3.863, 5.755], [5.459, 3.434, 9.796], [4.652, 4.798, 9.567], [4.02, 1.155, 5.227], [3.029, 4.554, 12.0], [2.266, 0.706, 11.702], [3.582, 8.053, 19.114], [8.201, 5.135, 7.062], [9.337, 1.757, 5.632], [6.716, 5.608, 6.493], [10.101, 3.131, 12.029], [8.079, 3.522, 7.09], [2.84, 0.066, 7.264], [6.01, 0.874, 8.255], [5.459, 5.919, 10.466], [5.057, 2.26, 5.913], [9.622, 5.495, 6.292], [9.237, 3.657, 10.771], [6.324, 2.376, 10.665], [3.342, 8.028, 7.54], [1.396, 0.926, 5.185], [5.08, 5.308, 6.48], [2.132, 0.548, 10.106], [8.212, 8.499, 11.809], [7.493, 1.018, 7.576], [1.878, 2.134, 9.576], [3.844, 5.919, 12.462], [1.676, 6.366, 6.08], [3.691, 3.324, 12.872], [5.783, 8.623, 13.206], [9.901, 3.13, 9.42], [4.261, 6.503, 5.682], [3.399, 10.095, 9.546], [8.916, 7.721, 13.062], [0.707, 5.04, 6.429], [0.196, 8.876, 10.518], [0.707, 1.94, 7.457], [0.869, 3.126, 14.285], [5.08, 1.998, 7.526], [6.901, 9.353, 12.278], [8.895, 4.894, 23.276], [5.449, 10.439, 21.115], [7.134, 0.092, 19.044], [3.644, 2.307, 24.381], [7.144, 2.308, 24.383], [0.197, 5.416, 19.117], [5.393, 6.256, 24.756], [1.962, 9.292, 19.467], [1.852, 2.5, 20.937], [8.874, 7.718, 20.905], [8.872, 10.424, 21.072], [8.814, 9.164, 19.425], [0.14, 9.03, 23.0], [8.896, 3.452, 24.805], [3.643, 9.029, 22.997], [1.86, 5.213, 21.139], [7.141, 2.77, 19.028], [3.647, 6.308, 22.798], [5.214, 3.762, 17.304], [4.194, 8.835, 13.197], [7.138, 9.028, 22.998], [8.888, 10.142, 23.283], [7.141, 6.31, 22.798], [8.889, 1.008, 24.756], [0.227, 7.132, 14.932], [0.15, 6.661, 20.73], [5.391, 10.146, 23.286], [7.148, 3.779, 22.99], [1.892, 3.449, 24.799], [0.112, 1.415, 20.656], [5.391, 2.478, 20.852], [5.326, 3.984, 19.458], [0.046, 0.168, 19.032], [0.144, 6.31, 22.796], [5.396, 4.896, 23.274], [5.392, 1.011, 24.762], [0.14, 7.553, 24.386], [1.498, 9.436, 17.407], [3.642, 7.554, 24.386], [2.055, 4.63, 17.367], [8.888, 8.698, 24.81], [5.469, 5.194, 21.132], [8.887, 3.966, 19.445], [0.178, 8.094, 19.19], [7.107, 6.627, 20.672], [0.142, 2.306, 24.38], [1.891, 6.254, 24.752], [3.646, 3.778, 22.988], [1.892, 1.007, 24.753], [0.14, 1.059, 22.797], [3.669, 5.054, 15.174], [7.121, 1.323, 20.646], [7.138, 7.553, 24.387], [3.265, 7.844, 15.742], [1.878, 4.012, 19.487], [1.891, 10.141, 23.281], [5.348, 9.219, 19.447], [3.628, 6.664, 20.703], [5.361, 7.737, 20.919], [8.894, 5.17, 21.081], [0.126, 2.908, 19.149], [1.803, 10.49, 21.114], [3.649, 1.059, 22.799], [1.891, 8.697, 24.809], [3.606, 1.422, 20.687], [8.842, 2.49, 20.874], [7.139, 1.059, 22.8], [0.144, 3.779, 22.986], [5.389, 8.7, 24.815], [1.895, 4.893, 23.274], [8.892, 6.256, 24.754], [5.394, 3.454, 24.801], [0.501, 10.482, 15.209], [8.094, 4.119, 16.924], [6.043, 6.537, 16.928], [5.203, 9.457, 17.307], [9.39, 1.436, 16.896], [6.142, 7.068, 12.878], [2.118, 1.295, 13.831], [9.696, 5.18, 13.592], [5.783, 2.663, 14.707], [7.626, 5.901, 16.875], [3.634, 0.059, 19.253], [3.538, 3.983, 16.495], [7.139, 5.308, 19.085], [7.088, 8.097, 19.186], [8.088, 6.391, 15.143], [0.869, 6.929, 17.204], [1.893, 7.76, 20.949], [9.193, 9.238, 17.133], [4.507, 9.109, 15.738], [3.688, 5.299, 19.266], [2.214, 7.539, 13.382], [10.413, 10.47, 16.879], [3.561, 2.824, 19.124], [3.741, 0.076, 15.282], [6.956, 2.102, 16.737], [8.945, 6.763, 17.639]]}, "structure_after_r2SCAN": {"cell_angstrom": [10.5, 10.5, 30.0], "elements": "O O Si O O O O O O Si Si O Si Si Si O O O Si O O O Si O O O Si Si O O Si O O O Si O Si O O Si O O O O O Si O Si O Si Si O O Si Si Si O O O O O Si O O O O Si Si O O O O Hf O O Hf Hf O O Hf O O O Hf O O O O O O O O O Hf O O O Hf Hf O O Hf O Hf O O Hf O Hf O Hf O O O Hf O Hf Hf O O O O O Hf Hf O Hf Hf Hf Hf O O O O O O Hf O O O O Hf O O O O O O O O Pr O O Mo O Mo O O O Pr O O Mo O Pr Mo O O Pr O", "tags": "01111011100000101111101111100001011011100010001001100011011011101101010121122121111122211211222211222111122221212111122222112112111111221122222211111111111111111111111111", "positions_angstrom": [[4.499, 5.243, 8.009], [1.406, 5.168, 12.285], [5.363, 6.088, 12.032], [5.941, 9.439, 14.578], [5.637, 2.174, 12.15], [5.368, 9.921, 7.839], [5.881, 4.699, 12.653], [7.781, 2.964, 10.87], [7.732, 7.507, 10.53], [0.792, 3.009, 8.66], [7.914, 2.068, 6.386], [8.447, 5.785, 8.519], [2.76, 0.124, 5.645], [0.438, 2.083, 5.875], [8.894, 6.59, 9.842], [2.792, 8.955, 5.232], [2.717, 3.087, 15.999], [0.932, 8.436, 11.78], [9.185, 7.075, 14.063], [10.154, 7.6, 9.636], [0.835, 10.114, 9.678], [0.823, 3.657, 5.49], [5.181, 3.322, 13.204], [6.163, 1.069, 9.838], [9.154, 9.657, 10.957], [9.158, 5.328, 10.835], [0.156, 4.449, 13.15], [3.788, 9.513, 8.033], [1.086, 4.467, 7.941], [6.609, 2.054, 5.38], [2.963, 7.455, 6.063], [3.2, 4.627, 10.318], [4.731, 3.863, 5.755], [5.502, 3.543, 9.808], [4.646, 4.872, 9.566], [4.02, 1.155, 5.227], [2.917, 4.76, 11.905], [2.167, 0.794, 11.706], [2.916, 9.281, 18.842], [8.201, 5.135, 7.062], [9.337, 1.757, 5.632], [6.716, 5.608, 6.493], [10.029, 3.332, 12.138], [8.079, 3.522, 7.09], [2.84, 0.066, 7.264], [6.01, 0.874, 8.255], [5.401, 6.063, 10.408], [5.057, 2.26, 5.913], [9.622, 5.495, 6.292], [9.188, 3.709, 10.801], [6.281, 2.433, 10.687], [3.342, 8.028, 7.54], [1.396, 0.926, 5.185], [5.08, 5.308, 6.48], [2.114, 0.563, 10.115], [8.02, 8.715, 11.597], [7.493, 1.018, 7.576], [1.898, 2.144, 9.547], [3.732, 6.125, 12.33], [1.676, 6.366, 6.08], [3.522, 3.535, 12.828], [5.623, 8.863, 13.067], [9.945, 3.175, 9.498], [4.261, 6.503, 5.682], [3.386, 10.098, 9.552], [8.69, 8.079, 12.928], [0.707, 5.04, 6.429], [0.088, 8.955, 10.52], [0.707, 1.94, 7.457], [0.777, 3.653, 14.341], [5.08, 1.998, 7.526], [6.66, 9.525, 12.003], [8.269, 6.205, 23.043], [4.83, 11.716, 20.855], [6.499, 1.446, 18.731], [3.018, 3.618, 24.149], [6.518, 3.619, 24.151], [-0.318, 6.676, 18.864], [4.767, 7.567, 24.524], [1.314, 10.559, 19.239], [1.269, 3.758, 20.707], [8.276, 9.003, 20.668], [8.222, 11.7, 20.829], [8.24, 10.434, 19.187], [-0.486, 10.341, 22.767], [8.27, 4.763, 24.573], [3.017, 10.34, 22.764], [1.252, 6.492, 20.915], [6.504, 4.066, 18.961], [3.022, 7.619, 22.565], [4.698, 4.847, 17.083], [4.021, 8.963, 13.13], [6.512, 10.339, 22.766], [8.262, 11.453, 23.05], [6.516, 7.621, 22.565], [8.263, 2.319, 24.523], [-0.023, 7.671, 14.855], [-0.46, 7.925, 20.484], [4.765, 11.457, 23.053], [6.522, 5.09, 22.757], [1.267, 4.76, 24.567], [-0.498, 2.673, 20.433], [4.733, 3.77, 20.666], [4.716, 5.242, 19.231], [-0.535, 1.384, 18.834], [-0.482, 7.621, 22.564], [4.77, 6.207, 23.042], [4.766, 2.322, 24.53], [-0.486, 8.864, 24.153], [0.902, 10.63, 17.144], [3.016, 8.865, 24.153], [1.49, 5.565, 17.137], [8.262, 10.009, 24.578], [4.851, 6.493, 20.883], [8.281, 5.201, 19.241], [-0.432, 9.323, 18.933], [6.495, 7.931, 20.431], [-0.484, 3.617, 24.147], [1.265, 7.565, 24.52], [3.02, 5.089, 22.755], [1.266, 2.318, 24.52], [-0.486, 2.37, 22.564], [3.016, 5.649, 14.908], [6.485, 2.6, 20.444], [6.512, 8.864, 24.154], [2.843, 8.618, 15.635], [1.272, 5.239, 19.266], [1.265, 11.452, 23.048], [4.697, 10.46, 19.164], [2.994, 7.924, 20.459], [4.716, 9.025, 20.644], [8.29, 6.479, 20.84], [-0.491, 4.152, 18.973], [1.204, 11.766, 20.887], [3.023, 2.37, 22.566], [1.265, 10.008, 24.576], [3.004, 2.663, 20.443], [8.237, 3.742, 20.694], [6.513, 2.37, 22.567], [-0.482, 5.09, 22.753], [4.763, 10.012, 24.582], [1.269, 6.204, 23.042], [8.266, 7.567, 24.522], [4.768, 4.765, 24.568], [-0.231, 11.377, 14.894], [7.771, 5.204, 17.109], [5.619, 7.598, 16.443], [4.747, 10.338, 17.014], [9.038, 2.692, 16.601], [5.999, 7.283, 12.85], [1.749, 1.69, 13.722], [9.634, 5.633, 13.497], [5.534, 3.041, 14.714], [7.198, 6.952, 16.713], [3.022, 1.296, 18.987], [2.974, 4.736, 16.381], [6.53, 6.628, 18.83], [6.493, 9.404, 18.973], [7.868, 6.821, 14.986], [0.56, 8.029, 17.053], [1.27, 9.049, 20.722], [8.459, 10.589, 16.966], [4.268, 9.713, 15.446], [3.048, 6.556, 19.014], [2.134, 7.615, 13.428], [9.836, 11.607, 16.584], [2.975, 4.057, 18.854], [3.607, 0.65, 14.747], [6.632, 3.084, 16.754], [8.417, 8.04, 17.28]]}, "notes_on_the_results": {"known_limit": "Where our DFT code holds a lanthanide's 4f shell in the core, it uses pslibrary's PAW files with an added f projector. That projector was set by agreement with VASP, so a repeat in VASP isn't wholly independent. "}, "run_times": ["melt and quench of 2 cells with the learned potential PET-MAD, 64 runs (170 atoms): 4,188 to 8,327 s each on 4 vCPUs (AMD EPYC).", "r²SCAN relaxation in our DFT code, 128 runs (170 atoms): 178 to 1,289 s each on 16 vCPUs (AMD EPYC, Intel Xeon).", "HSE06 single point in our DFT code, 4 runs (170 atoms): 519 to 1,327 s each on 16 vCPUs (AMD EPYC, Intel Xeon)."]}